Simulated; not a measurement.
{"material": "Cd₀.₁₈₇₅Mg₀.₈₁₂₅S₀.₈₁₂₅Se₀.₁₈₇₅/Al₀.₆₈₇₅Ga₀.₃₁₂₅As₀.₈₇₅P₀.₁₂₅ on Ge(110)", "family": "junctions between semiconductors of different families", "design": {"substrate": "Ge", "face": "110", "first": "Cd0.1875Mg0.8125S0.8125Se0.1875", "second": "Al0.6875Ga0.3125As0.875P0.125"}, "junction": "Cd₀.₁₈₇₅Mg₀.₈₁₂₅S₀.₈₁₂₅Se₀.₁₈₇₅/Al₀.₆₈₇₅Ga₀.₃₁₂₅As₀.₈₇₅P₀.₁₂₅ on Ge(110)", "substrate": "Ge", "face": "110", "method": "VASP. Each layer is strained to the substrate's lattice and relaxed in r²SCAN+rVV10. Its band edges are HSE06's, plus the shift that spin–orbit coupling gives the valence edge in r²SCAN. A superlattice of the two, relaxed in r²SCAN, lines them up. An alloy's conduction edge is the centre of its lowest unfolded valley. Its valence edge comes from the centre of its cell's three top levels, split again by the standard three-band formula, with its parents' calculated splitting under this strain and the cell's own strength of spin–orbit coupling.", "check_against_measurements": {"summary": "Against 14 measured junctions between families, the barrier for holes missed by 0.38 eV on average and by up to 0.75. Ten have germanium or its tin alloy as one side, six of them from one laboratory, and all ten steps came out too large in size. Only two join a III–V to a II–VI, and both came out about 0.2 eV too small. The other two, with silicon and copper chloride, came out 0.6 eV too small, and silicon-rich layers were left out of these rules after that was seen. Ten were measured on (001), where the offset depends on the interface's make-up, and all were calculated on (110). Barriers for electrons missed by 0.34 on average, their changes were no better than predicting none, and the gaps weren't scored.", "properties": {"barrier for holes": {"bar": "missed, with values 0.38 eV off on average against a bar of 0.34, though its error in a change is 0.17 where predicting no change has 0.49", "least_change_taken_as_resolved": "0.65 eV"}}, "failed": {"barrier for electrons": "an error in a change of 0.34 eV, against a bar of 0.17 and 0.33 for predicting no change"}}, "limits": "The atoms are at rest and the interfaces abrupt. Each layer is taken as coherent and uniform, whether or not it could be grown so. This method's gaps are mostly too small, by up to about 0.3 eV in cubic III–V compounds, 0.5 in cubic II–VI ones and 0.9 in ZnO, so it can close a narrow gap that is really open. Real interfaces between families mix and dope each other, which is left out. Against the centre of the top levels in cells of 256 atoms, in r²SCAN without spin–orbit coupling, an alloy's valence edge was mostly within 0.04 eV, but up to 0.12 too low in alloys of very unlike anions, whose highest, partly localised level lay up to 0.18 above it. The small cell also mixes the valleys, so the conduction edge can lie 0.3 eV above the cell's lowest level, and is then uncertain by about 0.1.", "definition": "A barrier is the step in energy that a carrier meets in passing from the first layer into the second, as the mean of the superlattice's two interfaces. For electrons it is the second layer's conduction edge less the first's, and for holes the first layer's valence edge less the second's.", "barriers_eV": {"HSE06": {"electrons": 0.141, "holes": -1.752}, "HSE06 with spin–orbit coupling": {"electrons": 0.141, "holes": -1.801}}, "alignment_as_calculated": "of type II, with electrons in the first layer and holes in the second, whose edges lie 1.83 eV apart, though its smaller barrier is near enough to zero for the method's error to change the type", "first_layer": {"material": "Cd0.1875Mg0.8125S0.8125Se0.1875", "cell": "one special quasirandom structure of 32 atoms", "unstrained_a_by_Vegards_law_A": 5.74, "mean_strain_in_plane_percent": -1.57, "strain_along_growth_axis_percent": 1.5, "mean_tensile_stress_in_plane_GPa": -1.3, "mean_bond_lengths_A": {"Cd–S": 2.533, "Cd–Se": 2.615, "Mg–S": 2.439, "Mg–Se": 2.534}, "band_gap_eV": {"HSE06": 3.668, "HSE06 with spin–orbit coupling": 3.633}, "HSE06_valleys_above_conduction_edge_eV": {"Γ": [0.0], "X": [0.8, 0.8, 0.72], "Δ": [0.99, 0.98, 0.9], "L": [1.86, 1.86, 1.65, 1.64]}, "splitting_of_top_two_valence_bands_from_its_parents_under_this_strain_eV": 0.085, "small_cells_own_highest_level_above_the_valence_edge_eV": 0.054, "structure_before_relaxing": {"cell_A": [[7.99, 0.0, 0.0], [0.0, 11.3, 0.0], [0.0, 0.0, 8.195]], "symbols": ["Cd", "S", "Mg", "Se", "Mg", "Se", "Mg", "S", "Mg", "S", "Mg", "S", "Mg", "Se", "Mg", "S", "Cd", "S", "Mg", "S", "Mg", "S", "Mg", "S", "Cd", "S", "Mg", "S", "Mg", "S", "Mg", "S"], "positions_A": [[0.0, 0.0, 1.024], [0.0, 1.412, 3.073], [1.998, 2.825, 3.073], [1.998, 4.238, 1.024], [0.0, 0.0, 5.122], [0.0, 1.412, 7.171], [1.998, 2.825, 7.171], [1.998, 4.238, 5.122], [0.0, 5.65, 1.024], [0.0, 7.062, 3.073], [1.998, 8.475, 3.073], [1.998, 9.888, 1.024], [0.0, 5.65, 5.122], [0.0, 7.062, 7.171], [1.998, 8.475, 7.171], [1.998, 9.888, 5.122], [3.995, 0.0, 1.024], [3.995, 1.412, 3.073], [5.993, 2.825, 3.073], [5.993, 4.238, 1.024], [3.995, 0.0, 5.122], [3.995, 1.412, 7.171], [5.993, 2.825, 7.171], [5.993, 4.238, 5.122], [3.995, 5.65, 1.024], [3.995, 7.062, 3.073], [5.993, 8.475, 3.073], [5.993, 9.888, 1.024], [3.995, 5.65, 5.122], [3.995, 7.062, 7.171], [5.993, 8.475, 7.171], [5.993, 9.888, 5.122]]}, "structure_after_relaxing": {"cell_A": [[7.99, 0.0, 0.0], [0.0, 11.3, 0.0], [0.0, 0.0, 8.24]], "symbols": ["Cd", "S", "Mg", "Se", "Mg", "Se", "Mg", "S", "Mg", "S", "Mg", "S", "Mg", "Se", "Mg", "S", "Cd", "S", "Mg", "S", "Mg", "S", "Mg", "S", "Cd", "S", "Mg", "S", "Mg", "S", "Mg", "S"], "positions_A": [[0.002, -0.025, 1.089], [-0.014, 1.418, 3.17], [1.998, 2.79, 3.2], [1.965, 4.166, 1.067], [-0.0, -0.08, 5.088], [-0.014, 1.403, 7.138], [2.055, 2.851, 7.148], [2.016, 4.248, 5.148], [-0.058, 5.68, 1.087], [-0.012, 7.054, 3.107], [1.999, 8.448, 3.092], [2.025, 9.759, 1.035], [-0.003, 5.62, 5.091], [-0.01, 7.057, 7.187], [2.045, 8.546, 7.157], [2.025, 9.874, 5.099], [3.996, 0.047, 1.046], [4.01, 1.435, 3.163], [5.992, 2.848, 3.119], [6.031, 4.17, 1.055], [3.998, 0.023, 5.146], [4.012, 1.423, 7.148], [5.939, 2.91, 7.204], [5.973, 4.24, 5.137], [4.046, 5.749, 1.026], [4.008, 7.091, 3.168], [5.993, 8.481, 3.129], [5.968, 9.757, 1.046], [3.996, 5.674, 5.146], [3.999, 7.103, 7.123], [5.938, 8.555, 7.159], [5.967, 9.887, 5.119]]}}, "second_layer": {"material": "Al0.6875Ga0.3125As0.875P0.125", "cell": "one special quasirandom structure of 32 atoms", "unstrained_a_by_Vegards_law_A": 5.635, "mean_strain_in_plane_percent": 0.27, "strain_along_growth_axis_percent": -0.13, "mean_tensile_stress_in_plane_GPa": 0.4, "mean_bond_lengths_A": {"Al–As": 2.45, "Al–P": 2.391, "Ga–As": 2.453, "Ga–P": 2.39}, "band_gap_eV": {"HSE06": 2.056, "HSE06 with spin–orbit coupling": 1.974}, "HSE06_valleys_above_conduction_edge_eV": {"X": [0.0, 0.0, 0.01], "Δ": [0.1, 0.1, 0.09], "Γ": [0.4], "L": [0.45, 0.46, 0.48, 0.47]}, "splitting_of_top_two_valence_bands_from_its_parents_under_this_strain_eV": 0.021, "small_cells_own_highest_level_above_the_valence_edge_eV": -0.002, "structure_before_relaxing": {"cell_A": [[7.99, 0.0, 0.0], [0.0, 11.3, 0.0], [0.0, 0.0, 7.956]], "symbols": ["Al", "As", "Al", "As", "Al", "As", "Al", "As", "Al", "As", "Ga", "P", "Al", "As", "Ga", "As", "Al", "As", "Al", "As", "Ga", "P", "Al", "As", "Ga", "As", "Ga", "As", "Al", "As", "Al", "As"], "positions_A": [[0.0, 0.0, 0.995], [0.0, 1.412, 2.984], [1.998, 2.825, 2.984], [1.998, 4.238, 0.995], [0.0, 0.0, 4.973], [0.0, 1.412, 6.962], [1.998, 2.825, 6.962], [1.998, 4.238, 4.973], [0.0, 5.65, 0.995], [0.0, 7.062, 2.984], [1.998, 8.475, 2.984], [1.998, 9.888, 0.995], [0.0, 5.65, 4.973], [0.0, 7.062, 6.962], [1.998, 8.475, 6.962], [1.998, 9.888, 4.973], [3.995, 0.0, 0.995], [3.995, 1.412, 2.984], [5.993, 2.825, 2.984], [5.993, 4.238, 0.995], [3.995, 0.0, 4.973], [3.995, 1.412, 6.962], [5.993, 2.825, 6.962], [5.993, 4.238, 4.973], [3.995, 5.65, 0.995], [3.995, 7.062, 2.984], [5.993, 8.475, 2.984], [5.993, 9.888, 0.995], [3.995, 5.65, 4.973], [3.995, 7.062, 6.962], [5.993, 8.475, 6.962], [5.993, 9.888, 4.973]]}, "structure_after_relaxing": {"cell_A": [[7.99, 0.0, 0.0], [0.0, 11.3, 0.0], [0.0, 0.0, 7.959]], "symbols": ["Al", "As", "Al", "As", "Al", "As", "Al", "As", "Al", "As", "Ga", "P", "Al", "As", "Ga", "As", "Al", "As", "Al", "As", "Ga", "P", "Al", "As", "Ga", "As", "Ga", "As", "Al", "As", "Al", "As"], "positions_A": [[0.045, -0.041, 0.994], [0.008, 1.404, 2.973], [2.002, 2.823, 2.987], [2.003, 4.226, 0.987], [0.0, 0.004, 4.976], [0.006, 1.405, 6.976], [2.043, 2.784, 6.964], [2.003, 4.228, 4.984], [0.002, 5.645, 0.988], [0.008, 7.076, 2.979], [2.006, 8.519, 2.94], [2.006, 9.899, 0.986], [0.008, 5.652, 4.982], [0.006, 7.077, 6.97], [2.0, 8.508, 7.005], [2.002, 9.9, 4.98], [3.951, -0.008, 0.953], [3.988, 1.4, 2.972], [5.989, 2.814, 2.98], [5.987, 4.227, 0.986], [3.993, 0.028, 5.01], [3.988, 1.396, 6.971], [5.946, 2.775, 6.971], [5.987, 4.228, 4.985], [3.994, 5.653, 0.997], [3.987, 7.076, 2.982], [5.985, 8.488, 2.979], [5.986, 9.908, 0.986], [3.987, 5.654, 4.977], [3.989, 7.076, 6.969], [5.992, 8.476, 6.971], [5.987, 9.9, 4.983]]}}, "superlattice_before_relaxing": {"cell_A": [[7.99, 0.0, 0.0], [0.0, 11.3, 0.0], [0.0, 0.0, 32.397]], "symbols": ["Cd", "S", "Mg", "Se", "Mg", "Se", "Mg", "S", "Mg", "S", "Mg", "S", "Mg", "Se", "Mg", "S", "Cd", "S", "Mg", "S", "Mg", "S", "Mg", "S", "Cd", "S", "Mg", "S", "Mg", "S", "Mg", "S", "Cd", "S", "Mg", "Se", "Mg", "Se", "Mg", "S", "Mg", "S", "Mg", "S", "Mg", "Se", "Mg", "S", "Cd", "S", "Mg", "S", "Mg", "S", "Mg", "S", "Cd", "S", "Mg", "S", "Mg", "S", "Mg", "S", "Al", "As", "Al", "As", "Al", "As", "Al", "As", "Al", "As", "Ga", "P", "Al", "As", "Ga", "As", "Al", "As", "Al", "As", "Ga", "P", "Al", "As", "Ga", "As", "Ga", "As", "Al", "As", "Al", "As", "Al", "As", "Al", "As", "Al", "As", "Al", "As", "Al", "As", "Ga", "P", "Al", "As", "Ga", "As", "Al", "As", "Al", "As", "Ga", "P", "Al", "As", "Ga", "As", "Ga", "As", "Al", "As", "Al", "As"], "positions_A": [[0.002, 11.275, 1.089], [7.976, 1.418, 3.17], [1.998, 2.79, 3.2], [1.965, 4.166, 1.067], [7.99, 11.22, 5.088], [7.977, 1.403, 7.138], [2.055, 2.851, 7.148], [2.016, 4.248, 5.148], [7.932, 5.68, 1.087], [7.978, 7.054, 3.107], [1.999, 8.448, 3.092], [2.025, 9.759, 1.035], [7.988, 5.62, 5.091], [7.981, 7.057, 7.187], [2.045, 8.546, 7.157], [2.025, 9.874, 5.099], [3.996, 0.047, 1.046], [4.01, 1.435, 3.163], [5.992, 2.848, 3.119], [6.031, 4.17, 1.055], [3.998, 0.023, 5.146], [4.012, 1.423, 7.148], [5.939, 2.91, 7.204], [5.973, 4.24, 5.137], [4.046, 5.749, 1.026], [4.008, 7.091, 3.168], [5.993, 8.481, 3.129], [5.968, 9.757, 1.046], [3.996, 5.674, 5.146], [3.999, 7.103, 7.123], [5.938, 8.555, 7.159], [5.967, 9.887, 5.119], [0.002, 11.275, 9.328], [7.976, 1.418, 11.41], [1.998, 2.79, 11.439], [1.965, 4.166, 9.306], [7.99, 11.22, 13.328], [7.977, 1.403, 15.378], [2.055, 2.851, 15.388], [2.016, 4.248, 13.387], [7.932, 5.68, 9.326], [7.978, 7.054, 11.347], [1.999, 8.448, 11.331], [2.025, 9.759, 9.275], [7.988, 5.62, 13.331], [7.981, 7.057, 15.426], [2.045, 8.546, 15.397], [2.025, 9.874, 13.338], [3.996, 0.047, 9.286], [4.01, 1.435, 11.402], [5.992, 2.848, 11.358], [6.031, 4.17, 9.295], [3.998, 0.023, 13.385], [4.012, 1.423, 15.387], [5.939, 2.91, 15.443], [5.973, 4.24, 13.377], [4.046, 5.749, 9.265], [4.008, 7.091, 11.408], [5.993, 8.481, 11.368], [5.968, 9.757, 9.286], [3.996, 5.674, 13.385], [3.999, 7.103, 15.363], [5.938, 8.555, 15.398], [5.967, 9.887, 13.359], [0.045, 11.259, 17.473], [0.008, 1.404, 19.452], [2.002, 2.823, 19.466], [2.003, 4.226, 17.466], [0.0, 0.004, 21.455], [0.006, 1.405, 23.455], [2.043, 2.784, 23.443], [2.003, 4.228, 21.463], [0.002, 5.645, 17.467], [0.008, 7.076, 19.458], [2.006, 8.519, 19.42], [2.006, 9.899, 17.466], [0.008, 5.652, 21.461], [0.006, 7.077, 23.449], [2.0, 8.508, 23.484], [2.002, 9.9, 21.459], [3.951, 11.292, 17.432], [3.988, 1.4, 19.452], [5.989, 2.814, 19.46], [5.987, 4.227, 17.466], [3.993, 0.028, 21.49], [3.988, 1.396, 23.451], [5.946, 2.775, 23.45], [5.987, 4.228, 21.464], [3.994, 5.653, 17.476], [3.987, 7.076, 19.461], [5.985, 8.488, 19.458], [5.986, 9.908, 17.465], [3.987, 5.654, 21.456], [3.989, 7.076, 23.448], [5.992, 8.476, 23.45], [5.987, 9.9, 21.463], [0.045, 11.259, 25.432], [0.008, 1.404, 27.411], [2.002, 2.823, 27.425], [2.003, 4.226, 25.425], [0.0, 0.004, 29.414], [0.006, 1.405, 31.414], [2.043, 2.784, 31.402], [2.003, 4.228, 29.422], [0.002, 5.645, 25.426], [0.008, 7.076, 27.417], [2.006, 8.519, 27.379], [2.006, 9.899, 25.425], [0.008, 5.652, 29.42], [0.006, 7.077, 31.408], [2.0, 8.508, 31.443], [2.002, 9.9, 29.418], [3.951, 11.292, 25.391], [3.988, 1.4, 27.411], [5.989, 2.814, 27.419], [5.987, 4.227, 25.425], [3.993, 0.028, 29.449], [3.988, 1.396, 31.41], [5.946, 2.775, 31.409], [5.987, 4.228, 29.423], [3.994, 5.653, 25.435], [3.987, 7.076, 27.42], [5.985, 8.488, 27.417], [5.986, 9.908, 25.424], [3.987, 5.654, 29.415], [3.989, 7.076, 31.407], [5.992, 8.476, 31.409], [5.987, 9.9, 29.422]]}, "superlattice_after_relaxing": {"cell_A": [[7.99, 0.0, 0.0], [0.0, 11.3, 0.0], [0.0, 0.0, 32.397]], "symbols": ["Cd", "S", "Mg", "Se", "Mg", "Se", "Mg", "S", "Mg", "S", "Mg", "S", "Mg", "Se", "Mg", "S", "Cd", "S", "Mg", "S", "Mg", "S", "Mg", "S", "Cd", "S", "Mg", "S", "Mg", "S", "Mg", "S", "Cd", "S", "Mg", "Se", "Mg", "Se", "Mg", "S", "Mg", "S", "Mg", "S", "Mg", "Se", "Mg", "S", "Cd", "S", "Mg", "S", "Mg", "S", "Mg", "S", "Cd", "S", "Mg", "S", "Mg", "S", "Mg", "S", "Al", "As", "Al", "As", "Al", "As", "Al", "As", "Al", "As", "Ga", "P", "Al", "As", "Ga", "As", "Al", "As", "Al", "As", "Ga", "P", "Al", "As", "Ga", "As", "Ga", "As", "Al", "As", "Al", "As", "Al", "As", "Al", "As", "Al", "As", "Al", "As", "Al", "As", "Ga", "P", "Al", "As", "Ga", "As", "Al", "As", "Al", "As", "Ga", "P", "Al", "As", "Ga", "As", "Ga", "As", "Al", "As", "Al", "As"], "positions_A": [[0.02, 11.284, 0.986], [7.975, 1.266, 3.202], [2.007, 2.599, 3.208], [1.967, 4.039, 1.084], [7.986, 11.065, 5.099], [7.976, 1.249, 7.151], [2.054, 2.694, 7.122], [2.019, 4.097, 5.131], [7.925, 5.59, 1.077], [7.979, 6.907, 3.131], [1.995, 8.316, 3.099], [2.014, 9.682, 1.047], [7.985, 5.46, 5.1], [7.983, 6.884, 7.206], [2.041, 8.375, 7.181], [2.015, 9.712, 5.124], [3.976, 0.032, 0.922], [4.01, 1.252, 3.184], [5.983, 2.658, 3.13], [6.019, 4.025, 1.05], [4.003, -0.165, 5.153], [4.012, 1.265, 7.147], [5.941, 2.753, 7.183], [5.971, 4.087, 5.124], [4.039, 5.688, 1.007], [4.001, 6.954, 3.213], [5.99, 8.325, 3.11], [5.978, 9.697, 1.05], [4.0, 5.52, 5.166], [4.001, 6.943, 7.153], [5.949, 8.385, 7.174], [5.977, 9.71, 5.123], [0.003, 11.126, 9.349], [7.974, 1.267, 11.441], [2.004, 2.621, 11.418], [1.957, 3.999, 9.295], [7.99, 11.069, 13.353], [8.002, 1.273, 15.428], [2.064, 2.791, 15.417], [2.023, 4.089, 13.359], [7.927, 5.518, 9.346], [7.979, 6.895, 11.366], [1.996, 8.299, 11.356], [2.023, 9.601, 9.294], [7.99, 5.443, 13.334], [8.007, 6.965, 15.407], [2.071, 8.494, 15.475], [2.019, 9.723, 13.349], [3.991, -0.101, 9.296], [4.013, 1.269, 11.437], [5.987, 2.684, 11.334], [6.025, 4.01, 9.284], [3.998, -0.16, 13.41], [3.984, 1.248, 15.467], [5.928, 2.771, 15.404], [5.968, 4.083, 13.34], [4.035, 5.592, 9.303], [4.002, 6.938, 11.452], [5.991, 8.316, 11.347], [5.967, 9.607, 9.285], [3.995, 5.521, 13.431], [3.979, 6.95, 15.448], [5.921, 8.431, 15.409], [5.973, 9.725, 13.335], [0.04, 11.314, 17.523], [0.005, 1.565, 19.418], [2.003, 2.985, 19.452], [2.0, 4.352, 17.444], [-0.001, 0.165, 21.43], [0.006, 1.559, 23.436], [2.043, 2.937, 23.443], [2.002, 4.376, 21.462], [-0.0, 5.725, 17.506], [0.008, 7.234, 19.437], [2.005, 8.681, 19.426], [2.013, 10.022, 17.477], [0.008, 5.803, 21.442], [0.006, 7.229, 23.435], [2.0, 8.664, 23.488], [2.001, 10.058, 21.465], [3.96, 11.361, 17.494], [3.992, 1.567, 19.433], [5.989, 2.983, 19.444], [5.99, 4.349, 17.432], [3.995, 0.186, 21.473], [3.989, 1.553, 23.439], [5.947, 2.93, 23.452], [5.989, 4.379, 21.464], [3.996, 5.731, 17.517], [3.989, 7.238, 19.435], [5.988, 8.651, 19.449], [5.981, 10.004, 17.433], [3.987, 5.802, 21.429], [3.991, 7.23, 23.421], [5.994, 8.633, 23.452], [5.989, 10.055, 21.463], [0.045, 11.413, 25.411], [0.011, 1.558, 27.387], [2.002, 2.982, 27.437], [2.003, 4.379, 25.429], [-0.007, 0.158, 29.381], [-0.01, 1.56, 31.352], [2.035, 2.87, 31.355], [1.998, 4.397, 29.441], [0.002, 5.799, 25.415], [0.011, 7.231, 27.407], [2.007, 8.678, 27.385], [2.007, 10.056, 25.428], [-0.001, 5.823, 29.418], [-0.019, 7.161, 31.443], [1.977, 8.535, 31.369], [2.001, 10.061, 29.439], [3.953, 11.448, 25.374], [3.986, 1.554, 27.392], [5.99, 2.963, 27.435], [5.989, 4.378, 25.435], [4.003, 0.186, 29.427], [4.006, 1.579, 31.342], [5.957, 2.911, 31.416], [5.992, 4.388, 29.447], [3.995, 5.806, 25.407], [3.985, 7.227, 27.395], [5.985, 8.636, 27.437], [5.986, 10.059, 25.437], [3.996, 5.806, 29.384], [4.018, 7.226, 31.351], [6.016, 8.595, 31.428], [5.991, 10.052, 29.457]]}, "run_times": ["r²SCAN+rVV10 relaxation of a strained layer in VASP, 2 runs (32 atoms): 889 to 3,369 s each on 16 vCPUs (AMD EPYC).", "r²SCAN and HSE06 levels of a strained layer in VASP, 2 runs (32 atoms): 762 to 1,417 s each on 16 vCPUs (AMD EPYC).", "r²SCAN levels of a strained layer, without and with spin–orbit coupling, in VASP, 2 runs (32 atoms): 403 to 408 s each on 16 vCPUs (AMD EPYC, Intel Xeon).", "r²SCAN relaxation of the superlattice in VASP (128 atoms): 3,228 s on 60 vCPUs (Intel Xeon)."]}